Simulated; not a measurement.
{"formula": "MgGa2S4", "space_group": "C2/c", "property": "the electronic and static permittivities, Born charges and optical vibrations at Γ", "method": {"name": "the dielectric response, starting from the crystal as relaxed in r²SCAN", "program": "our DFT code", "run_in": "r²SCAN", "as_run": ["Our DFT code calculated the response to a field and the vibrations at Γ by perturbation theory in r²SCAN, for the relaxed crystal. The k-mesh may be coarse for the vibrations. It wasn't refined further, since a small error in their forces would change the static permittivity by under 4%."], "by_quantity": ["birefringence: r²SCAN, of the electrons alone, at long wavelengths; in size", "refractive index: r²SCAN, of the electrons alone, at long wavelengths"], "in_general": "Perturbation theory gives the electronic permittivity and, except in most magnets, the Born charges. Where it can't take the ground state's functional, another stands in. Harmonic vibrations give the ions' part. Against measurements, r²SCAN's electronic permittivity was typically 5% off (HSE06's 2%), at worst 31% high or 66% low, and the top frequency 3%. Across 120 crystals, r²SCAN's static permittivity was typically 4% off below 20, and 21% above. Our DFT code gives the electrons' response and force constants. A repeat uses VASP. Our own scripts take slopes where runs give only forces or Berry phases, impose symmetry and sum rules, find the modes, and apply Gonze and Lee's formulas."}, "notes": ["Our DFT code calculated the response to a field and the vibrations at Γ by perturbation theory in r²SCAN, for the relaxed crystal. The k-mesh may be coarse for the vibrations. It wasn't refined further, since a small error in their forces would change the static permittivity by under 4%."], "structure": {"cell": {"a": 12.861, "b": 22.63, "c": 6.411, "beta": 108.52}, "sites": [["Mg", "4e", 0, 0.044, 0.25], ["Mg", "4e", 0, 0.2188, 0.25], ["Mg", "4e", 0, 0.8699, 0.25], ["Ga", "8f", 0.1859, 0.2996, 0.8546], ["Ga", "8f", 0.2107, 0.3748, 0.3838], ["Ga", "8f", 0.215, 0.4597, 0.8849], ["S", "8f", 0.1061, 0.0442, 0.9802], ["S", "8f", 0.1078, 0.1325, 0.4803], ["S", "8f", 0.117, 0.3025, 0.4894], ["S", "8f", 0.1281, 0.217, 0.9959], ["S", "8f", 0.13, 0.3821, 0.0029], ["S", "8f", 0.1384, 0.4594, 0.5022]], "relaxed_in": "r²SCAN", "starting_structure": "a calculated one from the Materials Project"}, "values": {"electronic_permittivity": 5.15, "static_permittivity": 9.3, "refractive_index": 2.269, "birefringence": 0.078, "lowest_optical_vibration_at_Γ_in_cm⁻¹": 58, "highest_vibration_at_Γ_without_the_longitudinal_shift_in_cm⁻¹": 450, "highest_vibration_at_Γ_with_the_longitudinal_shift_in_cm⁻¹": 450}, "notes_on_the_results": {"notes": ["Electronic permittivity ε∞, with the ions held: 5.17 along b, and from 4.96 to 5.31 in the plane of a and c, with a mean of 5.15. Well below the gap and above the vibrations, the mean gives a refractive index of 2.269, and the birefringence is 0.078.", "Born charges in e, as means over directions, with their range over an element's sites: Mg +2.21 to +2.58, Ga +2.48 to +2.59, S −1.92 to −1.80.", "Static permittivity, with the ions free and the cell held: 9.53 along b, and from 8.85 to 9.44 in the plane of a and c, with a mean of 9.27. Of the 4.13 that the ions add to the mean, 0.28 comes from the vibration at 285 cm⁻¹ (kinetic energy 60% S and 31% Mg). The lowest vibration that adds 0.1 or more is at 85 cm⁻¹ (70% S and 24% Ga), and adds 0.27. The polar vibrations' mean frequency, weighted by what each adds and taken over inverse squares, is 184 cm⁻¹. That leaves out those under 85 cm⁻¹, which together add only 0.07.", "Optical vibrations at Γ, without the longitudinal shift, run from 58 to 450 cm⁻¹, and number 123. The lowest one's kinetic energy is 70% Ga and 29% S, and the highest one's 77% S and 23% Ga. With the field that a long polar wave brings, the polar vibrations reach 444 cm⁻¹ at most, so the highest frequency is still the 450 of one that isn't polar."]}, "run_times": {"this_calculation": ["Our DFT code, r²SCAN DFPT Γ-point phonons, permittivity and Born charges with their ground state (42 atoms, 20 k-points, 20-point k-mesh for the density and further k-points of its own for the field's response): 6.0 min on 16 vCPUs (Intel Xeon)."]}}